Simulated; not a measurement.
{"formula": "RbRuOsO6", "space_group": "Imma", "property": "relaxed structure and formation energy", "method": {"name": "r²SCAN", "program": "dft", "known_error": "On oxides and halides in our tests, it missed measured formation enthalpies by 0.07 eV per atom and volumes by 1% on average. Its competing phases and elements may have used any of our builds. Put on one zero, their energies agreed within 0.13 meV per atom in nine of ten, but about one magnetic run in fifty ended in another state."}, "notes": ["A learned potential took the relaxation's first steps, and DFT finished it. No distortion of lower symmetry was looked for, except any that an order of spins or orbitals brings, so the crystal may be unstable against one.", "The values with spin–orbit coupling rest on a further run, with no atom moved and the spins started along c. All the others leave it out.", "The hull is built from a list of measured and predicted phases of these elements, in the same method. Most of those were relaxed by a learned potential and then loosely by DFT, which in a few left the potential's cell as it was.", "In our tests the cohesive energies of 22 transition metals missed by 0.4 eV per atom on average, and a compound carries its elements' errors in proportion.", "A label such as O1 counts that element's sites, in the structure's order.", "The formation energy is relative to bcc Rb, hcp Ru, hcp Os and O₂ molecules.", "Our list of phases has no other structure of this formula, so none was compared.", "Without a U, r²SCAN can turn an insulating oxide or halide with moments into a metal.", "The magnetic orders were compared without spin–orbit coupling, which is strong on Ru and Os, and can change which is lowest.", "r²SCAN can give a metal moments that are too large, or that the real one lacks, and can choose the wrong order."], "caution": "Some of these results are doubtful; see the notes after them.", "structure": {"cell": {"a": 7.092, "b": 7.191, "c": 10.105}, "sites": [["Rb", "4e", 0, 0.25, 0.6238], ["Ru", "4c", 0.25, 0.25, 0.25], ["Os", "4a", 0, 0, 0], ["O", "4e", 0, 0.25, 0.3155], ["O", "4e", 0, 0.25, 0.9356], ["O", "16j", 0.1888, 0.055, 0.1231]], "relaxed_in": "r²SCAN", "before_relaxation": {"source": "a calculated one from the Alexandria database", "space_group": "Imma", "cell": {"a": 7.174, "b": 7.277, "c": 10.271}, "sites": [["Rb", "4e", 0, 0.25, 0.6218], ["Ru", "4c", 0.25, 0.25, 0.25], ["Os", "4a", 0, 0, 0], ["O", "4e", 0, 0.25, 0.313], ["O", "4e", 0, 0.25, 0.9318], ["O", "16j", 0.1888, 0.0588, 0.1209]]}}, "values": {"formation_energy_eV_per_atom": -1.303, "energy_above_hull_meV_per_atom": 26, "cohesive_energy_eV_per_atom": 4.88, "band_gap_eV": 0.0, "states_at_fermi_level_per_eV_per_atom": 0.22, "unenhanced_sommerfeld_coefficient_mJ_per_K2_per_mol_of_atoms": 0.51, "density_g_per_cm3": 6.09, "volume_Å3_per_atom": 14.32, "magnetic_order": "antiferromagnetic", "kind_of_order_is_decided_in_this_method": true, "net_moment_μB_per_formula_unit": 0.0, "formation_energy_with_spin_orbit_eV_per_atom": -1.308, "band_gap_with_spin_orbit_eV": 0.0, "states_at_fermi_level_with_spin_orbit_per_eV_per_atom": 0.25, "dimensions_of_bonding": 3, "is_polar": false, "nearest_neighbours_Å": {"Os–O": 1.87, "Ru–O": 1.89, "Rb–O": 3.11}, "neighbours": {"Rb": "18 O (6 at 3.11 to 3.15 and 12 at 3.60 to 3.65 Å)", "Ru": "6 O (2 at 1.89 and 4 at 1.95 Å) [RuO₆ octahedron]", "Os": "6 O (4 at 1.87 and 2 at 1.91 Å) [OsO₆ octahedron]", "O1": "2 Ru at 1.89 Å (139° apart) and 1 Rb at 3.12 Å", "O2": "2 Os at 1.91 Å (140° apart) and 3 Rb (1 at 3.15 and 2 at 3.60 Å)", "O3": "1 Os at 1.87 Å, 1 Ru at 1.95 Å (Os–O–Ru 139°) and 3 Rb (1 at 3.11, 1 at 3.61 and 1 at 3.63 Å)"}, "shortest_distances_of_other_pairs_Å": {"Ru–Ru": 3.55, "Ru–Os": 3.57, "Os–Os": 3.6}, "lowest_mixture_of_other_formulas": [{"formula": "RbOsO4", "space_group": "I4_1/a", "share_of_atoms": 0.667, "formation_energy_eV_per_atom": -1.397, "structure_is_by_analogy": true}, {"formula": "RuO2", "space_group": "P4_2/mnm", "share_of_atoms": 0.333, "formation_energy_eV_per_atom": -1.193, "structure_is_from": "the Materials Project"}], "energy_above_that_mixture_meV_per_atom": 26}, "notes_on_the_results": {"notes": ["The states at the Fermi level are averaged over about 0.1 eV. Its bands overlap so little that this average may be what gives it most of them, so they and the Sommerfeld coefficient are only rough.", "Through its 6 O, Ru shares corners with 2 Ru (Ru–O–Ru 139°) and 4 Os. Through its 6 O, Os shares corners with 4 Ru and 2 Os (Os–O–Os 140°). That count leaves out Rb.", "In its magnetic order, a distortion shifts atoms by up to 0.07 Å, which is averaged out in the structure that is given. Before that averaging, Ru has 6 O (2 at 1.89, 2 at 1.92 and 2 at 1.98 Å).", "It has no gap, as the valence and conduction bands overlap, by at least 0.15 eV.", "With spin–orbit coupling it has no gap, as the valence and conduction bands overlap by at least 0.12 eV. Without it there is none, as they overlap by at least 0.15 eV. The two overlaps come from different k-points, so a change in them needn't all be the coupling's."]}, "run_times": {"relaxation_and_ground_state": ["The learned potential PET-MAD, first guess at the structure, which DFT may not use (18 atoms): 16 s on 4 vCPUs (AMD EPYC).", "r²SCAN single point (18 atoms, 48 k-points, spin-polarised): 9.1 min on 4 vCPUs (Intel Xeon).", "r²SCAN relaxation, 5 runs (spin-polarised): from 23 s (18 atoms, 144 k-points, 7 steps) to 7.7 min (36 atoms, 72 k-points, 8 steps) on 16 vCPUs, summing to 12 min.", "r²SCAN single point, 4 runs (18 atoms, light settings): from 14 s (4×4×4 k-mesh) to 32 s (72 k-points, spin-polarised) on 4 vCPUs (Intel Xeon), summing to 1.7 min.", "r²SCAN single point, 15 runs (spin-polarised): from 7 s (18 atoms, 4×4×4 k-mesh, light settings) to 2.1 min (36 atoms, 192 k-points) on 16 vCPUs, summing to 9.8 min.", "r²SCAN single point with band energies, 2 runs (36 atoms, 192 k-points, spin-polarised): 81 s (bands at 31 k-points) and 4.3 min (bands at 107 k-points) on 16 vCPUs.", "r²SCAN single point with density of states (36 atoms, 32 k-points, 256-point k-mesh for the density of states, spin-polarised): 96 s on 16 vCPUs (Intel Xeon).", "r²SCAN+SOC single point with density of states (36 atoms, 32 k-points, 256-point k-mesh for the density of states): 2.1 min on 16 vCPUs (Intel Xeon).", "r²SCAN+SOC single point with band energies (36 atoms, 32 k-points, bands at 13 k-points): 99 s on 16 vCPUs (Intel Xeon).", "Together these used 9.6 vCPU-hours."]}}